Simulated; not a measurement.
{"formula": "BaRh(PO4)2", "space_group": "C2/m", "property": "Raman spectrum", "method": {"name": "harmonic modes at Γ, from force constants by displacements in r²SCAN", "program": "The DFT code, with our own scripts for the modes and their symmetries", "known_error": "In our tests on 8 metals, half of 23 measured Raman lines were met within 2.1%, but three were 13 to 15% off."}, "notes": ["Only a few kinds of bond are examined in naming a mode's motion, so it may also stretch others.", "The lines' areas aren't calculated.", "Scattering by magnons is left out.", "The k-points can move a metal's low modes far: in our tests a denser mesh raised one by half in one metal, and made a large imaginary one real in another.", "The remaining notes are on the crystal's structure and ground state.", "Without a U, r²SCAN can turn an insulating oxide or halide with moments into a metal.", "r²SCAN can give a metal moments that are too large, or that the real one lacks, and can choose the wrong order."], "caution": "Some of these results are doubtful; see the notes after them.", "structure": {"cell": {"a": 8.052, "b": 5.207, "c": 7.771, "beta": 95.46}, "sites": [["Ba", "2a", 0, 0, 0], ["Rh", "2c", 0, 0, 0.5], ["P", "4i", 0.3729, 0, 0.699], ["O", "4i", 0.2424, 0, 0.5419], ["O", "4i", 0.3135, 0, 0.8779], ["O", "8j", 0.0149, 0.258, 0.3136]], "relaxed_in": "r²SCAN", "starting_structure": "a calculated one from the Alexandria database"}, "values": {"lines_allowed_by_symmetry": 15, "strongest_line_cm-1": null, "strongest_line_percent_of_area": null, "strongest_line_efficiency_1e-9_per_cm_per_sr": null, "total_efficiency_1e-9_per_cm_per_sr": null, "lines": [{"frequency_cm-1": 116, "symmetry": "Bg", "kinetic_energy_and_motion": "O 100%; turns PO₄ groups"}, {"frequency_cm-1": 169, "symmetry": "Ag", "kinetic_energy_and_motion": "O 74%, P 26%; shifts PO₄ groups"}, {"frequency_cm-1": 200, "symmetry": "Ag", "kinetic_energy_and_motion": "O 77%, P 23%; shifts PO₄ groups"}, {"frequency_cm-1": 209, "symmetry": "Bg", "kinetic_energy_and_motion": "O 74%, P 26%; shifts PO₄ groups"}, {"frequency_cm-1": 267, "symmetry": "Bg", "kinetic_energy_and_motion": "O 99%; turns PO₄ groups"}, {"frequency_cm-1": 367, "symmetry": "Ag", "kinetic_energy_and_motion": "O 83%, P 17%"}, {"frequency_cm-1": 425, "symmetry": "Ag", "kinetic_energy_and_motion": "O 93%; bends PO₄ groups"}, {"frequency_cm-1": 461, "symmetry": "Bg", "kinetic_energy_and_motion": "O 97%; bends PO₄ groups"}, {"frequency_cm-1": 509, "symmetry": "Ag", "kinetic_energy_and_motion": "O 68%, P 32%; bends PO₄ groups"}, {"frequency_cm-1": 543, "symmetry": "Bg", "kinetic_energy_and_motion": "O 65%, P 35%; bends PO₄ groups"}, {"frequency_cm-1": 644, "symmetry": "Ag", "kinetic_energy_and_motion": "O 76%, P 24%; bends PO₄ groups"}, {"frequency_cm-1": 891, "symmetry": "Bg", "kinetic_energy_and_motion": "O 65%, P 35%; stretches P–O antisymmetrically"}, {"frequency_cm-1": 907, "symmetry": "Ag", "kinetic_energy_and_motion": "O 73%, P 27%; stretches P–O antisymmetrically"}, {"frequency_cm-1": 984, "symmetry": "Ag", "kinetic_energy_and_motion": "O 100%; stretches P–O symmetrically"}, {"frequency_cm-1": 1147, "symmetry": "Ag", "kinetic_energy_and_motion": "O 58%, P 42%; stretches P–O antisymmetrically"}], "optical_modes_by_where_symmetry_allows_them": {"Raman": "9Ag + 6Bg", "infrared": "7Au + 11Bu"}}, "ground_state": {"method": "r²SCAN", "program": "dft", "energy_above_hull_meV_per_atom": 18, "magnetic_order": "ferromagnetic", "kind_of_order_is_decided_in_this_method": false}, "notes_on_the_results": {"notes": ["In r²SCAN the crystal has no gap, so any laser would be in resonance.", "A separate calculation of its harmonic spectrum, by frozen waves, found no imaginary mode at its own wavevectors.", "The remaining notes are on the crystal's structure and ground state.", "The magnetic order is undecided, since the lowest states are too close to rank with confidence.", "The ground state's Fermi level lies about 0.5 eV below a gap of about 1.5 eV, with 1 hole between them for every 12 atoms.", "The ground state leaves out spin–orbit coupling, which is strong on Rh, and can change or remove the moments, and with them the order and any gap."]}, "run_times": {"this_property": ["r²SCAN finite-difference Γ-point phonons with their ground state (12 atoms, 576 k-points, spin-polarised): 18 min on 16 vCPUs (Intel Xeon)."]}}